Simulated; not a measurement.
{"kind": "the pinning of a ferroelectric domain wall by a point defect", "material": "PbTiO₃", "phase": "the tetragonal perovskite (P4mm), whose non-polar parent is cubic", "condition": "a bulk crystal with a and b held at SrTiO₃'s measured lattice constant (doi:10.1007/s002690000103) and c relaxed, as in an epitaxial film", "wall": "180° wall on (100)", "defect": "F in place of O, with a charge of +1", "site": "at (0.5, 0.5, 0) of the non-polar parent's cell", "method": "Plane-wave PAW DFT at 0 K, with no applied field and no zero-point energy, in our DFT code, whose builds are named with the runs below. The main method is r²SCAN+rVV10, on whose forces the structures were relaxed. The periodic cell has 180 sites and two walls, and is 35 Å long. Its vectors are held at the clean cell's, midway through a step. The defect repeats every 7.8 Å along the wall, one to 65 Å², and every energy is for that area. A uniform background balances its charge, with no correction. Its images make a charged sheet, whose field can attract a wall that is more polarisable than a domain. One wall was put at 4 places, 3.9 Å apart. At each, the defect began on its own site, wherever the switching had carried that, and its diffusion wasn't searched. Deep in a domain the defect lies 9.8 Å or more from either wall. Each time DFT relaxed it, the learned potential PET-MAD then relaxed 11 shaken copies, and DFT tried the lowest other forms that it found, and those from the wall's other places, if any. A wall's stated distance leaves out any slide or lean of under a fifth of a step. At its lowest place, the host's moves and any empty site count from a clean cell whose wall lies only about there, which can shift them by 0.1 Å or more. A climbing elastic band joins each place to the next. It began on the clean wall's path, and on another too where PET-MAD found a lower one from other orders of the moving rows. The wall was held flat, so that all the rows of atoms in one plane reverse together, and PET-MAD proposed the band's steps. A wall that moves row by row meets lower barriers. The values in r²SCAN, PBEsol, LDA and HSE06 are single points on the main method's structures, which tend to agree better than separate relaxations would. In one test such points' barriers in the LDA and HSE06 changed by 15 mJ/m² with the cell's length, or about a fifth of a typical 180° wall's. Our DFT code's energies are on a shifted 3×3×1 k-mesh, where the relaxations and the images of the bands had 2×2×1, at a cutoff of 540 eV (510 in HSE06). Its search for lower electronic states was on for each of those points, which were closed shells, without spin.", "numerical_checks": "For 55 cases in AlN, GaN and ZnO, a cell of 1.5 or 2 times the area, with longer columns, changed 54 bindings by 0.012 eV on average (7% of their mean size, and 0.15 eV at most, though some under 0.04 eV rose by half or more), and one by 0.22 eV, or 46% (GaN's N vacancy with a charge of +3, which took another form in the wider cell). But the barrier through the defect, less the clean wall's, fell in 46 of the 47 that have one, on average by about 100% of its mean size, and in nine enough to change its sign. For three defects in PbTiO₃, at 2.25 times the area, those two changes were 27% and 87%. For six at HfO₂'s Pbca wall, at twice the area, they were 7% and 104%, and for a charged vacancy the second changed sign. At another of HfO₂'s (010) walls three bindings fell by 8 to 38%, most for a charged vacancy that had held the wall partway through a step. So barriers, and such bindings, hold only for the cell that is named. Other walls of fluorites, and the niobates, hadn't been compared so. In 16 cases VASP's bindings on the same structures differed by 4% on average. Three times as many shaken copies changed none of 15 defects in AlN, HfO₂ and PbTiO₃ by over 1 meV, but shakes can miss a lower form altogether. Only fluorites can have had such starts, and the method says if they did. ", "series": ["The 180° wall on (100), in PbTiO₃, a bulk crystal with a and b held at SrTiO₃'s measured lattice constant (doi:10.1007/s002690000103) and c relaxed, as in an epitaxial film, with a defect at (0.5, 0.5, 0) of the non-polar parent's cell, in a supercell of 180 sites, changing the defect"], "lab_check": "No measured barrier or binding energy was found, nor any directly measured wall energy, so those are unchecked. The check on walls' widths was missed. In the main method PbTiO₃'s 90° wall has a width 2ξ of 3.5 Å, against 10 to 15 Å imaged at room temperature (65 to 77% less), and its energy of 70 mJ/m² is 40% above an estimate from those images (both as quoted in arXiv:cond-mat/0109257). Its 180° wall on SrTiO₃'s lattice goes from −90% to +90% in 1.4 cells, against 2 to 3 (arXiv:2209.01912). BaTiO₃'s 90° wall couldn't be compared, since its unstrained tetragonal phase is unstable at 0 K. PbTiO₃'s c/a is 1.086 in the main method and 1.167 in plain r²SCAN, against 1.064 at room temperature (2 and 10% more; doi:10.1107/S2052520616005114). Fe paired with an oxygen vacancy pins walls more than Nb does, as the hardening of PZT suggests (PMC5458888).", "frame": "The wall lies in the xy plane, with the domain A above it and B below, and a step moves it upwards, so that B grows. From the non-polar parent, A's cations are shifted against its anions towards +x, and B's towards −x, and at a 90° wall both towards +z as well. A row is a line of atoms along x.", "meanings": "The binding energy is how far the lowest of the wall's places lies below the defect deep in the domain that it prefers. It's about zero or negative for a defect that repels the wall. The highest climb is the largest rise from any place to a later one as the wall passes, where steps beyond those calculated are taken to have the clean barrier.", "binding_energy_eV": {"r²SCAN+rVV10": 0.153, "r²SCAN": 0.156, "PBEsol": 0.131, "LDA": 0.147, "HSE06": 0.174}, "energy_deep_in_B_less_that_deep_in_A_eV": {"r²SCAN+rVV10": 0.001, "r²SCAN": 0.001, "PBEsol": 0.001, "LDA": 0.0, "HSE06": 0.001}, "clean_wall's_barrier_eV": {"r²SCAN+rVV10": 0.335, "r²SCAN": 0.349, "PBEsol": 0.336, "LDA": 0.379, "HSE06": 0.417}, "barrier_of_the_step_through_the_defect_upwards_and_downwards_eV": {"r²SCAN+rVV10": [0.165, 0.164], "r²SCAN": [0.173, 0.173], "PBEsol": [0.168, 0.168], "LDA": [0.199, 0.198], "HSE06": [0.215, 0.215]}, "highest_climb_to_pass_the_defect_upwards_and_downwards_eV": {"r²SCAN+rVV10": [0.488, 0.487], "r²SCAN": [0.505, 0.504], "PBEsol": [0.468, 0.467], "LDA": [0.525, 0.525], "HSE06": [0.592, 0.591]}, "agreement": "The methods agree on the sign of the defect's binding energy to the wall, and span 25% of the largest value. The methods agree on the sign of the barrier of the step through the defect, as the mean of its two directions, less the clean wall's, and span 17% of the largest value. The methods agree on the sign of the highest climb to pass the defect, in the harder direction, less the clean wall's barrier, and span 24% of the largest value.", "as_the_wall_passes": {"states": ["defect deep in A", "wall 5.9 Å below the defect", "top of band 1", "wall 0.9 Å below the defect", "top of band 2", "wall 0.9 Å above the defect", "top of band 3", "wall 5.9 Å above the defect", "defect deep in B"], "energies_eV": {"r²SCAN+rVV10": [0.0, -0.008, 0.297, -0.153, 0.012, -0.152, 0.297, -0.007, 0.001], "r²SCAN": [0.0, -0.008, 0.309, -0.156, 0.017, -0.156, 0.31, -0.008, 0.001], "PBEsol": [0.0, -0.006, 0.304, -0.131, 0.037, -0.131, 0.305, -0.006, 0.001], "LDA": [0.0, -0.005, 0.347, -0.147, 0.052, -0.146, 0.348, -0.006, 0.0], "HSE06": [0.0, -0.012, 0.371, -0.173, 0.041, -0.174, 0.371, -0.012, 0.001]}}, "in_r²SCAN+rVV10": {"clean_wall_energy_mJ_per_m2": 177, "single_domain": {"lattice_Å": {"a": 3.905, "c": 4.133}, "tensile_stress_GPa": {"a": 1.4, "c": 0.0}, "change_of_polarisation_as_the_wall_passes_by_Berry_phases_µC_per_cm2": 180.6}, "deep_in_A": {"F in place of O": {"distances_to_the_nearest_counter_ions_Å": [2.0, 2.46, 2.83, 2.84, 2.84, 2.85], "Bader_charge": -0.81}, "furthest_move_of_a_host_atom": "Ti, by 0.29 Å"}, "deep_in_B": {"F in place of O": {"distances_to_the_nearest_counter_ions_Å": [2.0, 2.46, 2.83, 2.84, 2.84, 2.85], "Bader_charge": -0.81}, "furthest_move_of_a_host_atom": "Ti, by 0.29 Å"}, "at_the_lowest_of_the_wall's_places": {"F in place of O": {"distances_to_the_nearest_counter_ions_Å": [2.2, 2.28, 2.77, 2.79, 2.82, 2.84], "Bader_charge": -0.83}, "furthest_move_of_a_host_atom": "Ti, by 0.28 Å"}}, "from_the_last_filled_level_to_the_first_empty_one_on_the_k-mesh_deep_in_A_deep_in_B_and_at_the_lowest_place_eV": {"r²SCAN+rVV10": [2.44, 2.44, 2.4], "HSE06": [3.32, 3.32, 3.26], "with_the_walls_and_no_defect": {"r²SCAN+rVV10": 2.45, "HSE06": 3.34}}, "structure_in_r²SCAN+rVV10": {"about": "The atoms within 3.9 Å of the defect at the lowest of the wall's places, in Å from it.", "atoms": ["F 0.000 0.000 0.000", "Ti -2.198 0.052 -0.006", "Ti 2.280 0.048 -0.009", "O -1.888 -0.008 -1.926", "O 1.957 -0.006 1.933", "Pb -0.223 -1.907 -1.998", "Pb 0.365 -1.942 1.964", "O 2.042 1.923 0.013", "O 2.040 -1.941 0.020", "O -2.061 1.927 0.008", "Pb 0.358 2.001 1.958", "O -2.048 -1.943 0.002", "Pb -0.222 2.012 -1.988", "O -2.143 -0.013 1.940", "O 2.183 -0.021 -1.932", "O 0.146 -0.001 -3.874", "O -0.058 3.895 0.022"]}, "run_times": ["r²SCAN+rVV10 relaxation of the unit cell in our DFT code, with starts or steps proposed by the learned potential PET-MAD, and its Berry phases, 2 runs (5 atoms): 31 to 37 s each on 8 vCPUs (AMD EPYC).", "r²SCAN+rVV10 relaxations and elastic bands of a clean wall in our DFT code, with starts or steps proposed by the learned potential PET-MAD (45 atoms): 1,074 s on 8 vCPUs (AMD EPYC).", "r²SCAN+rVV10 single points in our DFT code, with a search for lower electronic states (45 atoms): 263 s on 8 vCPUs (AMD EPYC).", "r²SCAN+rVV10 relaxations and elastic bands of the clean wall in the defect's cell, in our DFT code, with starts or steps proposed by the learned potential PET-MAD (180 atoms): 1,959 s on 16 vCPUs (AMD EPYC).", "r²SCAN+rVV10 relaxations of the defect with the wall at one place, in our DFT code, with starts or steps proposed by the learned potential PET-MAD, 6 runs (180 atoms): 330 to 528 s each on 16 vCPUs (AMD EPYC, Intel Xeon).", "r²SCAN+rVV10 relaxations in our DFT code, where the defect's forms at the wall's places differed, from each other's (180 atoms): 2,451 s on 16 vCPUs (AMD EPYC).", "r²SCAN+rVV10 elastic bands of one step of the wall, in our DFT code, with starts or steps proposed by the learned potential PET-MAD, 3 runs (180 atoms): 901 to 1,348 s each on 16 vCPUs (AMD EPYC).", "r²SCAN+rVV10 single points in our DFT code, with a search for lower electronic states, 2 runs (180 atoms): 2,057 to 3,900 s each on 16 vCPUs (AMD EPYC, Intel Xeon 6975P-C).", "r²SCAN single points in our DFT code, with a search for lower electronic states, 2 runs (180 atoms): 1,977 to 3,252 s each on 16 vCPUs (AMD EPYC, Intel Xeon 6975P-C).", "PBEsol single points in our DFT code, with a search for lower electronic states, 2 runs (180 atoms): 1,064 to 1,201 s each on 16 vCPUs (Intel Xeon, Intel Xeon 6975P-C).", "LDA single points in our DFT code, with a search for lower electronic states, 2 runs (180 atoms): 327 to 1,655 s each on 16 vCPUs (AMD EPYC, Intel Xeon Platinum 8488C).", "HSE06 single points in our DFT code, with a search for lower electronic states, 2 runs (180 atoms): 246 to 424 s each on one H100."]}